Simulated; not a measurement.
{"step": "Al(CH3)3I* → Al(CH3)2I* + CH3*", "face": "Cu(111)", "about": "Part of a network of reactions for the thermal atomic layer deposition of Cu on itself. The slab was cut from the crystal at rev-vdW-DF2's lattice (a = 3.608 Å), and is 6.2 Å thick, with its lowest 50% of atoms held. In rev-vdW-DF2's tests of this slab with Cl, CO and an adatom, a finer k-mesh than the energies' moved an energy of adsorption by up to 0.02 eV (1.4%), a wider cell (where the site was the same) by 0.03 eV (2.2%), and more held layers by 0.04 eV (3.0%), where the percentages are of those energies' mean size.", "method": "Plane-wave PAW DFT in our DFT code. rev-vdW-DF2 made the structures and vibrations, from starts that learned potentials proposed, and r²SCAN+rVV10, optB88-vdW and RPBE are single points on those structures. optB88-vdW is close kin to rev-vdW-DF2, so their agreement shows little, and RPBE has no dispersion, so it binds large fragments too weakly. A star marks what is adsorbed. Each fragment is alone in its cell on a clean face, where a film that grows is crowded and rough. Energies are electronic, with no zero-point energy unless they say so. The slab is Cu64, with its lowest 32 atoms held, in a cell of 0.90 nm² by 25 Å, with a dipole correction. Its k-mesh is 2×2 shifted for structures and 4×4 shifted for energies, which are extrapolated from a Gaussian smearing of 0.2 eV. Each energy had a search for lower electronic states. rev-vdW-DF2's also tested for a magnet, and the other methods have spin only where it found one. Wavenumbers are with the slab held still, so by the reduced mass the stretch of a bond to one of its atoms is too low, by up to about half where that atom is much the lighter. Reactants and products are each at their lowest found, and apart, from runs that aren't among those timed here. Atoms count as bonded within 1.22 times the sum of their covalent radii plus 0.1 Å, and hollows of different stacking aren't told apart.", "search": "The learned potential PET-MAD began 18 scans and 40 guesses with the bonds half made, and refined the lowest, which it also tried at 24 other places. Another learned potential climbed from 32 copies of the lowest tops. DFT tried 5 of the lowest paths, and a lower one may exist. Moves between sites and conformers are taken to be faster than the step. One calculator jumped between all these structures, which is the likely cause of any warning on its trajectory's energy.", "known_errors": ["Against 15 barriers of small molecules on Ru, Rh, Ir and NiAl, derived from measurements (three are those of functionals that match molecular beams, one of them RPBE), the mean absolute error was 0.41 eV (46% of the mean size) in rev-vdW-DF2, 0.50 (55%) in r²SCAN+rVV10, 0.35 (39%) in optB88-vdW and 0.16 (18%) in RPBE. On average rev-vdW-DF2 put the 7 from the gas 0.56 eV (77%) too low, the 5 splittings on the surface 0.29 eV (31%) too low and the 3 recombinations 0.28 eV (22%) too high. In rev-vdW-DF2, 29 differences between them of over 0.2 eV (0.87 on average) were 58% off, and 86% had the right sign. So rev-vdW-DF2 missed our pass mark (0.2 eV and 25%, with differences under 50% off and 85% right in sign). RPBE met it. Trends between faces are barely tested. No measured case had a halogen, a precursor or a large ligand, or was on Mo or a silicide.", "In all 26 whole reactions that were checked against tabulated enthalpies (of metal halides, carbonyls and RuO₄), all four methods put the way from the gaseous precursor to the film too far uphill, by a mean 1.6 to 1.9 eV a molecule (47% to 57% of the mean size). Their spread doesn't show this error, and how it's shared among the steps is unknown.", "A random 162 steps were searched again on PET-MAD alone, about three times as hard and from another seed. In rev-vdW-DF2 its top was over 0.1 eV lower (about 14% of a typical barrier) in 24, and that much higher in 11. Only 10 of the lower ones were converged saddles that lead to the products, and those were at most 0.5 eV lower.", "As a test of the program alone, VASP made r²SCAN+rVV10 single points on the same structures for 1099 steps of smaller fragments without spin. Its barriers differed from our DFT code's by a mean 0.004 eV (0.6% of their mean size), and by at most 0.03."], "outcome": "The top is a saddle that was converged on DFT's forces, with a negative curvature along its mode. DFT relaxations from its two sides gave the structures before and after it. Those could stop at 0.05 eV/Å, so either may be a shelf and no true minimum.", "top_above_the_reactants_eV": {"rev-vdW-DF2": 0.73, "r²SCAN+rVV10": 0.74, "optB88-vdW": 0.78, "RPBE": 0.85, "range": "0.12 eV, 15% of their mean size (0.05 eV without RPBE)"}, "reaction_energy_eV": {"rev-vdW-DF2": -0.33, "r²SCAN+rVV10": -0.54, "optB88-vdW": -0.19, "RPBE": 0.02, "range": "0.56 eV, 207% of their mean size (0.35 eV without RPBE)", "signs": "too near zero to tell"}, "rates": {"about": "By transition-state theory, at kT/h over the highest in free energy of the top and the two sides, with no tunnelling, diffusion or count of equivalent paths. Where two fragments meet, a constant is per site, and is to be multiplied by both coverages. The adsorbate's atoms vibrate harmonically on a rigid slab, with imaginary modes and those under 50 cm⁻¹ raised to that, which understates the entropy of what is loosely bound.", "°C": [200, 300, 400], "forward": {"rev-vdW-DF2_zero_point_change_to_the_top_eV": 0.01, "rev-vdW-DF2_prefactor_over_the_top_at_300_°C_per_s": "4.7e+11", "log10_rate_constant_per_s": {"rev-vdW-DF2": [3.8, 5.2, 6.2], "r²SCAN+rVV10": [3.7, 5.1, 6.1], "optB88-vdW": [3.3, 4.8, 5.8], "RPBE": [2.5, 4.1, 5.2], "range": [1.3, 1.1, 1.0], "range_without_RPBE": [0.5, 0.4, 0.4]}}, "backward": {"rev-vdW-DF2_zero_point_change_to_the_top_eV": 0.01, "rev-vdW-DF2_prefactor_over_the_top_at_300_°C_per_s": "3.8e+12", "log10_rate_constant_per_s": {"rev-vdW-DF2": [1.3, 3.3, 4.7], "r²SCAN+rVV10": [-1.1, 1.3, 2.9], "optB88-vdW": [2.2, 4.1, 5.3], "RPBE": [3.7, 5.2, 6.3], "range": [4.8, 3.9, 3.4], "range_without_RPBE": [3.3, 2.8, 2.4]}}}, "in_rev-vdW-DF2": {"apart": {"Al(CH3)3I*": "I to 3 Cu", "Al(CH3)2I*": "Al to 3 Cu; I to 3 Cu", "CH3*": "C to 3 Cu"}, "along_the_path": {"before": {"eV_against_the_top_on_the_structures_mesh": -0.72, "parting_Al1–C2_Å": 1.98, "bonded": "I to 3 Cu"}, "top": {"eV_against_the_top_on_the_structures_mesh": 0.0, "parting_Al1–C2_Å": 3.35, "bonded": "C to 3 Cu; I to 2 Cu"}, "after": {"eV_against_the_top_on_the_structures_mesh": -1.05, "parting_Al1–C2_Å": 4.63, "bonded": "Al to 3 Cu; C to 3 Cu; I to 3 Cu"}}, "at_the_top": {"bonds_to_the_slab_Å": {"C2–Cu(s)": [2.24, 2.26, 2.27], "I14–Cu(s)": [2.98, 3.07]}, "own_bonds_Å": {"Al1–C6": 1.95, "Al1–C10": 1.95, "Al1–I14": 2.59}, "bader_charge_e": -0.26, "bader_charges_e": {"Al1": 2.15, "C2": -0.38, "C6": -0.76, "C10": -0.74, "I14": -0.62}, "work_function_eV": {"clean": 5.02, "with_it": 3.88}, "d_band_centre_of_the_bonded_atoms_when_clean_eV": -2.44, "largest_move_of_a_slab_atom_Å": 0.07, "wavenumbers_cm-1": "28i 12 28 39 55 75 84 108 115 124 131 141 154 256 284 313 492 560 565 584 617 666 703 719 1116 1179 1184 1362 1365 1382 1384 1395 1403 2837 2898 2913 2919 2931 2982 3001 3010 3026", "structure_Å": "Al1 0.00 0.00 3.70; C2 -2.43 -1.26 1.77; H3 -3.29 -1.77 2.24; H4 -1.53 -1.78 2.15; H5 -2.43 -0.23 2.18; C6 -0.38 1.90 3.47; H7 -0.48 2.37 4.46; H8 -1.33 2.06 2.93; H9 0.41 2.42 2.91; C10 -0.83 -1.25 4.95; H11 -1.90 -1.04 5.08; H12 -0.72 -2.30 4.63; H13 -0.35 -1.16 5.94; I14 2.24 -0.90 2.75; Cu(s) -3.68 -1.99 0.07; Cu(s) -2.43 0.20 0.04; Cu(s) -1.17 -1.99 0.03; Cu(s) 1.40 -2.01 0.01; Cu(s) 2.68 0.22 0.03"}}, "run_times": ["a search for a fragment's poses with the learned potential PET-MAD (78 atoms): 961 s on 16 vCPUs (Intel Xeon).", "a search for a step's saddles with the learned potential PET-MAD (78 atoms): 2,903 s on 16 vCPUs (AMD EPYC).", "rev-vdW-DF2 search for a saddle and its ends in our DFT code, with the learned potential PET-MAD choosing the steps, 2 runs (78 atoms): 1,198 to 2,453 s each on 16 vCPUs (AMD EPYC, Intel Xeon).", "rev-vdW-DF2 relaxation of a slab in our DFT code (64 atoms): 33 s on 16 vCPUs (AMD EPYC).", "rev-vdW-DF2 single point on a slab in our DFT code, with a search for lower electronic states, 3 runs (64 to 78 atoms): 22 to 502 s each on 16 vCPUs (AMD EPYC).", "r²SCAN+rVV10 single point on a slab in our DFT code, with a search for lower electronic states, 2 runs (64 to 78 atoms): 210 to 470 s each on 16 vCPUs (AMD EPYC, Intel Xeon).", "optB88-vdW single point on a slab in our DFT code, with a search for lower electronic states, 2 runs (64 to 78 atoms): 73 to 131 s each on 16 vCPUs (Intel Xeon).", "RPBE single point on a slab in our DFT code, with a search for lower electronic states, 2 runs (64 to 78 atoms): 50 to 62 s each on 16 vCPUs (AMD EPYC).", "searches for saddles and their ends with a learned potential, and not DFT (78 atoms): 33 s on one shared H100.", "rev-vdW-DF2 force constants of an adsorbate by finite differences in our DFT code, 3 runs (78 atoms): 359 to 499 s each on 16 vCPUs (AMD EPYC)."]}